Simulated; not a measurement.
{"formula": "Th2Au3Ga", "space_group": "Pmm2", "property": "relaxed structure and formation energy", "method": {"name": "r²SCAN", "program": "our DFT code", "known_error": "On alloys and other crystals with few anions or none in our tests, it missed measured formation enthalpies by 0.05 eV per atom and volumes by 1.5% on average. Its competing phases and elements may have used any of our builds. Put on one zero, their energies agreed within 0.13 meV per atom in nine of ten, but about one magnetic run in fifty ended in another state."}, "notes": ["A learned potential took the relaxation's first steps, and DFT finished it. No distortion of lower symmetry was looked for, except any that an order of spins or orbitals brings, so the crystal may be unstable against one.", "The values with spin–orbit coupling rest on a further run, with no atom moved and the spins started along c. All the others leave it out. In our tests on ThN and ThTe, the coupling raised the formation energy by 0.01 eV per atom in our DFT code, but by 0.06 and 0.03 in VASP.", "The hull is built from a list of measured and predicted phases of these elements, in the same method. Most of those were relaxed by a learned potential and then loosely by DFT, which in a few left the potential's cell as it was.", "In our tests the cohesive energies of 22 transition metals missed by 0.4 eV per atom on average, and a compound carries its elements' errors in proportion.", "In our tests the cohesive energies of Th to Cm missed by up to 1 eV per atom.", "The states at the Fermi level are averaged over about 0.1 eV.", "A label such as Th1 counts that element's sites, in the structure's order.", "The formation energy is relative to fcc Th, fcc Au and α-Ga.", "Our list of phases has no other structure of this formula, so none was compared.", "Thorium has no stable isotope, so this crystal is radioactive."], "caution": "Some of these results are doubtful; see the notes after them.", "structure": {"cell": {"a": 3.587, "b": 4.666, "c": 8.124}, "sites": [["Th", "1a", 0, 0, 0], ["Th", "1b", 0, 0.5, 0.4877], ["Au", "1c", 0.5, 0, 0.3322], ["Au", "1c", 0.5, 0, 0.674], ["Au", "1d", 0.5, 0.5, 0.1466], ["Ga", "1d", 0.5, 0.5, 0.8224]], "relaxed_in": "r²SCAN", "before_relaxation": {"source": "a calculated one from the Alexandria database", "space_group": "Pmm2", "cell": {"a": 3.506, "b": 4.747, "c": 8.225}, "sites": [["Th", "1a", 0, 0, 0], ["Th", "1b", 0, 0.5, 0.4903], ["Au", "1c", 0.5, 0, 0.3321], ["Au", "1c", 0.5, 0, 0.6739], ["Au", "1d", 0.5, 0.5, 0.1488], ["Ga", "1d", 0.5, 0.5, 0.824]]}}, "values": {"formation_energy_eV_per_atom": -0.769, "energy_above_hull_meV_per_atom": 9, "cohesive_energy_eV_per_atom": 4.93, "band_gap_eV": 0.0, "states_at_fermi_level_per_eV_per_atom": 0.58, "unenhanced_sommerfeld_coefficient_mJ_per_K2_per_mol_of_atoms": 1.38, "density_g_per_cm3": 13.73, "volume_Å3_per_atom": 22.66, "magnetic_order": "ferromagnetic", "kind_of_order_is_decided_in_this_method": true, "net_moment_μB_per_formula_unit": 0.48, "formation_energy_with_spin_orbit_eV_per_atom": -0.803, "band_gap_with_spin_orbit_eV": 0.0, "states_at_fermi_level_with_spin_orbit_per_eV_per_atom": 0.6, "dimensions_of_bonding": 3, "is_polar": true, "nearest_neighbours_Å": {"Au–Ga": 2.63, "Au–Au": 2.78, "Th–Au": 3.17}, "neighbours": {"Th1": "8 Au (4 at 3.17, 2 at 3.20 and 2 at 3.24 Å), 4 Ga at 3.28 Å and 2 Th at 3.59 Å", "Th2": "10 Au (4 at 3.20, 2 at 3.30 and 4 at 3.31 Å), 2 Ga at 3.26 Å and 2 Th at 3.59 Å", "Au1": "5 Au (3 at 2.78 and 2 at 3.59 Å) and 6 Th (4 at 3.20 and 2 at 3.24 Å)", "Au2": "2 Ga at 2.63 Å, 1 Au at 2.78 Å and 6 Th (2 at 3.20 and 4 at 3.31 Å)", "Au3": "1 Ga at 2.63 Å, 2 Au at 2.78 Å and 6 Th (4 at 3.17 and 2 at 3.30 Å)", "Ga": "3 Au at 2.63 Å and 6 Th (2 at 3.26 and 4 at 3.28 Å)"}, "shortest_distances_of_other_pairs_Å": {"Ga–Ga": 3.59}, "lowest_mixture_of_other_formulas": [{"formula": "ThAu2", "space_group": "P6/mmm", "share_of_atoms": 0.5, "formation_energy_eV_per_atom": -0.777, "structure_is_from": "the Materials Project"}, {"formula": "ThAuGa", "space_group": "P-6m2", "share_of_atoms": 0.5, "formation_energy_eV_per_atom": -0.779, "structure_is_from": "OQMD"}], "energy_above_that_mixture_meV_per_atom": 9}, "notes_on_the_results": {"notes": ["The relaxed crystal is itself among the listed phases, one from Alexandria.", "DFT often gives a metal weak moments that the real one lacks, so this one's may not be real."]}, "run_times": {"relaxation_and_ground_state": ["The learned potential PET-MAD, first guess at the structure, which DFT may not use (6 atoms): 15 s on 4 vCPUs (AMD EPYC).", "Our DFT code, r²SCAN single point, 13 runs: from 11 s (6 atoms, 252 k-points, light settings) to 2.0 min (12 atoms, 120 k-points, spin-polarised, light settings) on 4 vCPUs, summing to 11 min.", "Our DFT code, r²SCAN relaxation, 3 runs (6 atoms): from 50 s (660 k-points, 4 steps) to 2.1 min (660 k-points, spin-polarised, 4 steps) on 4 vCPUs (Intel Xeon 6975P-C), summing to 4.5 min.", "Our DFT code, r²SCAN single point with band energies (6 atoms, 660 k-points, bands at 290 k-points, spin-polarised): 2.1 min on 4 vCPUs (Intel Xeon Platinum 8488C).", "Our DFT code, r²SCAN single point with density of states (6 atoms, 128 k-points, 1,024-point k-mesh for the density of states, spin-polarised): 33 s on 4 vCPUs (AMD EPYC 9R45).", "Our DFT code, r²SCAN+SOC single point with density of states (6 atoms, 128 k-points, 1,024-point k-mesh for the density of states): 2.4 min on 4 vCPUs (Intel Xeon 6975P-C).", "Together these used 83 vCPU-minutes."]}}